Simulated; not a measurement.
{"material": "TaNi2Te2", "space_group": "Pnma (62)", "method": "Plane-wave PAW DFT in our DFT code, on a perfect, fully ordered crystal, which may really be disordered, or stable only at another pressure or temperature. The main method, r²SCAN, relaxed it at 0 K within its space group, and searched its primitive cell for a lower electronic or magnetic state. Its Fermi surface is in r²SCAN, PBEsol, LAK (the meta-GGA of Lebeda, Aschebrock and Kümmel), HSE06 and r²SCAN with spin–orbit coupling, all from that structure and any moments, with no further search. Spin–orbit coupling is left out unless it's named. The interpolated bands were cut into sheets at a row of energies, for a thermal mean at 295 K, and Chambers's formula was summed over the electrons' semiclassical orbits on them, without magnetic breakdown. Except in any section on phonons, the scattering isn't calculated. Every state is assumed to have either the same mean free path λ or the same relaxation time, whose size then cancels from the weak-field Hall coefficient. In r²SCAN, PBEsol, LAK and HSE06 the sheets are the program's coarser ones, since the run with the usual ones failed. The Hall tensors for assumed scattering in r²SCAN, PBEsol, LAK, HSE06 and r²SCAN with spin–orbit coupling, at 295 and 0 K, and any bands' parts of them, come instead from further runs, in which our own code summed the weak-field limit of Chambers's formula over the sheets' triangles, with no orbits. Those sheets were cut at the usual accuracy.", "definitions": "The Hall tensor R is that of E = (R B) × J, and is negative for electrons. Its mean is a third of its trace. The Hall density is 1/|eR|, from that mean, and counts the carriers only for a single round pocket. ρλ is the resistivity times an equal path, and its mean is that of the mean conductivity. The Hall mobility is the size of the mean R over the mean resistivity, so in an anisotropic metal it mixes directions. It's left out where the anisotropy is extreme, or puts it above the mobility for every choice of axes. The ballistic conductance is per area of the named plane. x lies along a, y in the plane of a and b, and z at right angles to both.", "tests": "Our tests, as shares of a Hall tensor's largest component (or of 0.5e-10 m³/C, if that is more), for assumed scattering: in the main method, finer meshes and sheets moved about 4,000 metals' tensors at 0 K by a median 0.3%, about one in 100 by over 10%, and the worst by 56%. Our own sum over the triangles stands in for the orbits where the usual sheets failed, where ρλ differs over tenfold between directions, or where the tensors at 0 and 295 K lie very far apart. In PBEsol, VASP with BoltzTraP2 repeated 131 cells of up to 8 atoms within a median 2.5% for equal paths and 5% for equal times, though a tenth were over about 20% off, and the worst 73%. The finer settings moved the mean transverse magnetoresistance at 100 T nm by a median 0.3% of itself and up to 20%, where it's over 0.001%. HSE06's k-mesh is twice as coarse as the others', and neither it nor the phonons' meshes were tested.", "lab_check": "Our Hall coefficients missed their lab check, which was fixed beforehand for equal paths. In 15 nonmagnetic compounds at room temperature, two of them silicides and none an aluminide, the main method's differed from the measured ones by a median 59%, with one sign wrong, and 5 of 14 elements' signs were wrong too. For equal times the compounds' differed by 57%, with no sign wrong. With the phonons' own scattering they differed by 39%, with no sign wrong, in the 14 that gave a value. Most of the measurements are of films or were read off figures, and three doubtful ones were left out. Other studies of three of our worst misses, which we looked for only afterwards, differ from those used by up to tenfold and lie nearer to ours, so these figures may overstate our errors up to twofold.", "doubts": ["Dispersion may matter to its structure, and was left out, so any weakly bound layers or chains may lie too far apart.", "Some of these results are doubtful; see the notes after them."], "with_the_phonons'_scattering": "Its phonons weren't calculated, so its stability is unchecked too.", "Hall_coefficient_at_295_K_for_assumed_scattering_1e-10_m3_C": {"r²SCAN": {"equal_mean_free_paths": {"field along a": 7.57, "field along b": -13.7, "field along c": 5.99, "mean": -0.042}, "equal_relaxation_times": {"field along a": 1.1, "field along b": -5.14, "field along c": 6.93, "mean": 0.964}}, "PBEsol": {"equal_mean_free_paths": {"field along a": 7.22, "field along b": -13.9, "field along c": 5.82, "mean": -0.275}, "equal_relaxation_times": {"field along a": 3.24, "field along b": -4.67, "field along c": 7.39, "mean": 1.99}}, "LAK": {"equal_mean_free_paths": {"field along a": 7.45, "field along b": -16.0, "field along c": 6.08, "mean": -0.821}, "equal_relaxation_times": {"field along a": 1.03, "field along b": -5.47, "field along c": 7.04, "mean": 0.863}}, "HSE06": {"equal_mean_free_paths": {"field along a": 6.05, "field along b": -0.085, "field along c": 6.18, "mean": 4.05}, "equal_relaxation_times": {"field along a": 0.95, "field along b": -6.73, "field along c": 6.4, "mean": 0.207}}, "r²SCAN with spin–orbit coupling": {"equal_mean_free_paths": {"field along a": 7.48, "field along b": -14.9, "field along c": 5.75, "mean": -0.545}, "equal_relaxation_times": {"field along a": 0.394, "field along b": -8.12, "field along c": 6.91, "mean": -0.271}}}, "its_mean_for_equal_paths": {"sign": "The methods disagree on its sign.", "range_across_methods_1e-10_m3_C": 4.87, "as_percent_of_their_mean_size": 420.0, "equal_times_give_the_opposite_sign_in": ["PBEsol", "LAK"]}, "from_that_mean": {"HSE06": {"sign": "as of holes", "Hall_density_1e22_per_cm3": 1.54, "Hall_density_per_atom": 0.32}}, "by_band_in_r²SCAN_for_equal_paths": {"about": "The bands near the Fermi level, upwards in energy, but for those with next to no part. Two that a screw axis sticks together on a face of the zone count as one.", "bands": [{"percent_of_the_conductivity": 19.7, "part_of_the_mean_Hall_coefficient_1e-10_m3_C": 0.997}, {"percent_of_the_conductivity": 22.3, "part_of_the_mean_Hall_coefficient_1e-10_m3_C": 1.06}, {"percent_of_the_conductivity": 28.9, "part_of_the_mean_Hall_coefficient_1e-10_m3_C": 0.497}, {"percent_of_the_conductivity": 29.2, "part_of_the_mean_Hall_coefficient_1e-10_m3_C": -2.6}]}, "magnetoresistance": {"about": "The rise of the resistivity in a field, in % and to no finer than 0.001, for equal paths. It depends only on the field times the path. A mean is over fields and currents along x, y and z. These values have no lab check.", "transverse_mean": {"r²SCAN": {"100 T nm": 1.1, "1000 T nm": 48.0}, "PBEsol": {"100 T nm": 1.5, "1000 T nm": 50.0}, "LAK": {"100 T nm": 1.1, "1000 T nm": 48.0}, "HSE06": {"100 T nm": 1.0, "1000 T nm": 36.0}, "r²SCAN with spin–orbit coupling": {"100 T nm": 3.1, "1000 T nm": 96.0}}, "longitudinal_mean": {"r²SCAN": {"100 T nm": 0.72, "1000 T nm": 14.0}, "PBEsol": {"100 T nm": 0.84, "1000 T nm": 13.0}, "LAK": {"100 T nm": 0.64, "1000 T nm": 13.0}, "HSE06": {"100 T nm": 1.1, "1000 T nm": 13.0}, "r²SCAN with spin–orbit coupling": {"100 T nm": 0.68, "1000 T nm": 13.0}}, "in_r²SCAN_at_100_T_nm": {"field along x": {"current along x": 0.054, "current along y": 0.04, "current along z": 1.3}, "field along y": {"current along x": 0.1, "current along y": 0.051, "current along z": 3.6}, "field along z": {"current along x": 1.0, "current along y": 0.67, "current along z": 2.1}}}, "Fermi_surface": {"r²SCAN": {"rho_lambda_1e-16_ohm_m2": {"along a": 16.2, "along b": 15.5, "along c": 426.0, "mean": 23.3}, "mean_speed_1e5_m_s": 3.83, "ballistic_conductance_1e15_S_m2": {"(001)": 0.0539, "(100)": 0.399, "(010)": 0.406, "(110)": 0.41, "(101)": 0.376, "(011)": 0.399, "(111)": 0.404}}, "PBEsol": {"rho_lambda_1e-16_ohm_m2": {"along a": 16.3, "along b": 15.3, "along c": 322.0, "mean": 23.1}, "mean_speed_1e5_m_s": 3.47, "ballistic_conductance_1e15_S_m2": {"(001)": 0.0632, "(100)": 0.402, "(010)": 0.414, "(110)": 0.412, "(101)": 0.379, "(011)": 0.407, "(111)": 0.406}}, "LAK": {"rho_lambda_1e-16_ohm_m2": {"along a": 16.6, "along b": 15.3, "along c": 500.0, "mean": 23.5}, "mean_speed_1e5_m_s": 3.94, "ballistic_conductance_1e15_S_m2": {"(001)": 0.0494, "(100)": 0.39, "(010)": 0.408, "(110)": 0.409, "(101)": 0.367, "(011)": 0.401, "(111)": 0.403}}, "HSE06": {"rho_lambda_1e-16_ohm_m2": {"along a": 15.0, "along b": 15.9, "along c": 1480.0, "mean": 23.0}, "mean_speed_1e5_m_s": 5.41, "ballistic_conductance_1e15_S_m2": {"(001)": 0.0337, "(100)": 0.417, "(010)": 0.399, "(110)": 0.412, "(101)": 0.393, "(011)": 0.391, "(111)": 0.406}}, "r²SCAN with spin–orbit coupling": {"rho_lambda_1e-16_ohm_m2": {"along a": 17.5, "along b": 15.4, "along c": 723.0, "mean": 24.3}, "mean_speed_1e5_m_s": 3.64, "ballistic_conductance_1e15_S_m2": {"(001)": 0.0429, "(100)": 0.371, "(010)": 0.404, "(110)": 0.401, "(101)": 0.35, "(011)": 0.397, "(111)": 0.395}}}, "at_0_K": {"Hall_coefficient_1e-10_m3_C": {"r²SCAN": {"equal_mean_free_paths": {"field along a": 8.97, "field along b": -16.7, "field along c": 6.03, "mean": -0.578}, "equal_relaxation_times": {"field along a": 0.921, "field along b": -5.46, "field along c": 6.88, "mean": 0.78}}}, "largest_change_of_a_component_with_finer_meshes_and_sheets_in_r²SCAN": {"equal_mean_free_paths": {"1e-10_m3_C": 0.16, "percent_of_the_largest_component": 0.9}, "equal_relaxation_times": {"1e-10_m3_C": 0.023, "percent_of_the_largest_component": 0.3}}}, "copper_calculated_likewise": {"Hall_coefficient_at_295_K_1e-10_m3_C": {"with_the_phonons'_scattering": {"r²SCAN": -0.399, "PBEsol": -0.389, "RPBE": -0.477}, "equal_mean_free_paths": {"r²SCAN": -0.357, "PBEsol": -0.358, "LAK": -0.35, "HSE06": -0.375}, "equal_relaxation_times": {"r²SCAN": -0.452, "PBEsol": -0.453, "LAK": -0.444, "HSE06": -0.472}}, "transverse_magnetoresistance_at_100_T_nm_percent": {"r²SCAN": 0.027, "PBEsol": 0.027, "LAK": 0.027, "HSE06": 0.028}}, "structure_in_r²SCAN": {"conventional_cell": {"lengths_A": [6.442, 3.5728, 18.0372], "angles_deg": [90.0, 90.0, 90.0]}, "primitive_vectors_A": [[6.442, 0.0, 0.0], [0.0, 3.5728, 0.0], [0.0, 0.0, 18.0372]], "fractional_sites": [["Ni", 0.0976, 0.25, 0.1872], ["Ni", 0.4024, 0.75, 0.6872], ["Ni", 0.9024, 0.75, 0.8128], ["Ni", 0.5976, 0.25, 0.3128], ["Ni", 0.2081, 0.25, 0.3136], ["Ni", 0.2919, 0.75, 0.8136], ["Ni", 0.7919, 0.75, 0.6864], ["Ni", 0.7081, 0.25, 0.1864], ["Ta", 0.0977, 0.25, 0.7249], ["Ta", 0.4023, 0.75, 0.2249], ["Ta", 0.9023, 0.75, 0.2751], ["Ta", 0.5977, 0.25, 0.7751], ["Te", 0.0961, 0.25, 0.8861], ["Te", 0.4039, 0.75, 0.3861], ["Te", 0.9039, 0.75, 0.1139], ["Te", 0.5961, 0.25, 0.6139], ["Te", 0.4022, 0.25, 0.0999], ["Te", 0.0978, 0.75, 0.5999], ["Te", 0.5978, 0.75, 0.9001], ["Te", 0.9022, 0.25, 0.4001]]}, "notes_on_the_results": {"doubts": ["In HSE06 the program warned of a possible lower state, with a gap or unpaired spins, though true metals can get that warning too. None was searched for.", "The mean Hall coefficient's sign depends on the scattering: r²SCAN's for equal paths is the opposite of that for equal times, and so may be wrong.", "In r²SCAN its bands' parts of the mean Hall coefficient for equal paths nearly cancel, so unequal scattering could change even its sign.", "In r²SCAN its ρλ differs 28-fold between directions, so a polycrystal's Hall coefficient can lie far from this mean.", "In r²SCAN, PBEsol, LAK, HSE06 and r²SCAN with spin–orbit coupling it conducts so poorly in some direction that the Hall components with the current or the Hall voltage along it, and so their mean, may be numerically unsure.", "In r²SCAN and LAK the Hall tensor's terms change sharply with energy, which our row of energies may not resolve, so at 295 K it may be 10% off or more."]}, "run_times": ["relaxation of the crystal in our DFT code, with no result as it ran out of memory: 395 s on 32 vCPUs (AMD EPYC).", "r²SCAN relaxation of the crystal, with a search for lower electronic states, in our DFT code (20 atoms): 57 s on one H100.", "r²SCAN Fermi sheets at 295 K, with their orbits in a magnetic field, in our DFT code, in which at least one calculation stopped for want of memory: 277 s on 16 vCPUs (Intel Xeon).", "r²SCAN Fermi sheets at 295 K, with their orbits in a magnetic field, in our DFT code (20 atoms): 94 s on 16 vCPUs (Intel Xeon).", "r²SCAN Fermi sheets at 0 K, with their orbits in a magnetic field, in our DFT code, 2 runs (20 atoms): 179 to 361 s each on 16 vCPUs (AMD EPYC 9755, Intel Xeon).", "PBEsol Fermi sheets at 295 K, with their orbits in a magnetic field, in our DFT code, in which at least one calculation stopped for want of memory: 447 s on 16 vCPUs (Intel Xeon).", "PBEsol Fermi sheets at 295 K, with their orbits in a magnetic field, in our DFT code (20 atoms): 163 s on 16 vCPUs (Intel Xeon).", "LAK Fermi sheets at 295 K, with their orbits in a magnetic field, in our DFT code, in which at least one calculation stopped for want of memory: 229 s on 16 vCPUs (AMD EPYC).", "LAK Fermi sheets at 295 K, with their orbits in a magnetic field, in our DFT code (20 atoms): 177 s on 16 vCPUs (AMD EPYC).", "HSE06 Fermi sheets at 295 K, with their orbits in a magnetic field, in our DFT code, in which at least one calculation stopped for want of memory: 513 s on 16 vCPUs (AMD EPYC).", "HSE06 Fermi sheets at 295 K, with their orbits in a magnetic field, in our DFT code (20 atoms): 131 s on 16 vCPUs (Intel Xeon).", "r²SCAN with spin–orbit coupling Fermi sheets at 295 K, with their orbits in a magnetic field, in our DFT code (20 atoms): 427 s on 16 vCPUs (AMD EPYC).", "r²SCAN Fermi sheets at 295 K, for the sum over their triangles, in our DFT code (20 atoms): 1,197 s on 16 vCPUs (Intel Xeon).", "PBEsol Fermi sheets at 295 K, for the sum over their triangles, in our DFT code (20 atoms): 602 s on 16 vCPUs (AMD EPYC).", "LAK Fermi sheets at 295 K, for the sum over their triangles, in our DFT code (20 atoms): 3,697 s on 16 vCPUs (Intel Xeon).", "HSE06 Fermi sheets at 295 K, for the sum over their triangles, in our DFT code (20 atoms): 2,427 s on 16 vCPUs (Intel Xeon).", "r²SCAN with spin–orbit coupling Fermi sheets at 295 K, for the sum over their triangles, in our DFT code, in which at least one calculation stopped for want of memory: 306 s on 16 vCPUs (AMD EPYC).", "r²SCAN with spin–orbit coupling Fermi sheets at 295 K, for the sum over their triangles, in our DFT code (20 atoms): 1,096 s on 32 vCPUs (Intel Xeon).", "r²SCAN Fermi sheets at 0 K, for the sum over their triangles, in our DFT code (20 atoms): 330 s on 16 vCPUs (Intel Xeon)."]}